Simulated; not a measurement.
{"formula": "SrGa2Si2O8", "space_group": "P2_1/c", "property": "point defect", "of": {"defect": "Er on Sr's site"}, "method": {"name": "HSE06 supercell at one k-point, with the atoms held where r²SCAN left them after a search in PBEsol, and corrected for its size, with the 4f electrons of Er held in the core, as many as Er³⁺ has", "program": "VASP 6.6.1, with our DFT code for the band gap and the permittivities, and pydefect 0.10.1 for the correction", "known_error": "This sort of defect wasn't checked systematically, but donors' levels deeper than 0.1 eV were 0.3 eV from measured ones on average, and anion vacancies' 0.5 eV; any level at which the 4f shell of Er gains or loses an electron is missing, and so is any charge that needs one."}, "notes": ["Charges from +1 to −1 were calculated, in a supercell of 104 atoms whose images lie 12.2 Å apart. There, at one mean-value k-point, away from Γ, VASP relaxed eleven defect structures with PBEsol, and then, with r²SCAN, the best at each charge that the defect held. A relaxation stops, often at its first step in the second functional, once it is predicted to gain under 4 meV more in the first or 8 meV in the second, and that gain is counted. One that runs out of steps may have up to 50 meV left. The size correction (after Kumagai and Oba) uses a static permittivity of 6.5 to 7.1 by axis.", "This Er has its usual valence at a charge of +1, so at −1 the last electrons may be trapped on the host's atoms beside it. Only the nearest neighbours are listed, so longer bonds may be left out.", "The remaining notes are on the crystal's structure and ground state.", "The gap in r²SCAN is typically 20 to 30% too narrow, by our tests."], "caution": "Some of these results are doubtful; see the notes after them.", "structure": {"cell": {"a": 8.406, "b": 9.512, "c": 9.01, "beta": 90.72}, "sites": [["Sr", "4e", 0.2484, 0.0865, 0.1113], ["Ga", "4e", 0.0731, 0.6902, 0.0534], ["Ga", "4e", 0.4305, 0.0747, 0.7282], ["Si", "4e", 0.0595, 0.0817, 0.7435], ["Si", "4e", 0.4463, 0.7008, 0.062], ["O", "4e", 0.0115, 0.0689, 0.3098], ["O", "4e", 0.0593, 0.6285, 0.6232], ["O", "4e", 0.0635, 0.1932, 0.6074], ["O", "4e", 0.2365, 0.0741, 0.8197], ["O", "4e", 0.2747, 0.6441, 0.0067], ["O", "4e", 0.4261, 0.1965, 0.5727], ["O", "4e", 0.4382, 0.6363, 0.6193], ["O", "4e", 0.4842, 0.0985, 0.3058]], "relaxed_in": "r²SCAN", "starting_structure": "a calculated one from the Materials Project"}, "values": {"host_band_gap_eV": 5.97, "stable_charges": null, "transition_levels": [{"charges": "+1/-1", "above_valence_band_eV": null, "below_conduction_band_eV": null}]}, "ground_state": {"method": "r²SCAN", "program": "our DFT code", "energy_above_hull_meV_per_atom": 0, "magnetic_order": "none"}, "notes_on_the_results": {"notes": ["VASP then ran HSE06 on three of the defect's structures and on the perfect cell, with the atoms held. Those are the states that were stable in r²SCAN or might become so, and the hybrid hasn't tested any other charge. The valence-band top is the perfect cell's highest level, moved by r²SCAN's step from its k-point to the true top, and the gap of 6.0 eV is HSE06's by our DFT code.", "As the Fermi level rises through the gap, the defect's charge seems to go from +1 to −1. (+1/−1) isn't settled: at a charge of 0, the study in r²SCAN, with self-interaction taken out, traps its electron, and the hybrid binds it less than that study does, and by under 0.6 eV if at all, on a structure from that study. Whatever that state's energy, the charges +1 and −1 cross 5.40 eV above the valence-band top and 0.56 eV below the conduction-band bottom, so the donor level is at least that deep. The charge of −1 may not be stable at all, since the state at a charge of 0 may lie lower.", "Counting from the valence-band top, the study from r²SCAN's energies, in the same gap, has (+1/0) at 5.03 eV; (0/−1) unsettled at 5.54 eV. That study's energy at a charge of 0 isn't plain r²SCAN's, whose self-interaction tends to spread a carrier. The trapped electron's energy is taken from its orbital, as calculated in the same structure without that carrier.", "At a charge of +1, it has 7 O at 2.38 to 2.51 Å, where Sr had 7 O at 2.57 to 2.70 Å. At a charge of −1, it has 7 O at 2.04 to 2.64 Å, where Sr had 7 O at 2.57 to 2.70 Å, and one O atom has moved 1.3 Å off its site.", "With self-interaction taken out, the study in r²SCAN traps an electron 0.93 eV from the conduction-band bottom, at a charge of 0. Methods can differ by half an eV or more on such a carrier, even on one structure.", "The 4f electrons of Er are held in the core, so any band edge, level or trapping that they would bring is left out. At a charge of −1 the extra electrons spread widely from each of the search's usual starting structures that settled in PBEsol, whose conduction band lies too low. So four distorted starting structures were relaxed again at a k-point where that band lies 0.51 eV higher. The lowest structure that kept those electrons localised was relaxed in r²SCAN at the usual k-point, and kept them there too.", "These further numbers aren't settled. A state at a charge of 0 isn't counted, since a carrier is bound less than in r²SCAN with its self-interaction taken out. If it is counted, then by HSE06's own states, at +1, 0 and −1, the metastable (+1/0) lies 0.07 eV below the conduction-band bottom.", "HSE06 often makes so wide a gap too narrow, by a few tenths of an eV or, in the widest, by over 2 eV, so levels may lie further from one edge or both than is given, and one just inside the true gap may be missed.", "The remaining notes are on the crystal's structure and ground state.", "Learned potentials relaxed some other structures of this formula and put them higher, and DFT didn't calculate them, so one may still be lower."]}, "run_times": {"this_property": ["Our DFT code, r²SCAN single point (52 atoms, 16 k-points): 17 s on 16 vCPUs (Intel Xeon).", "Our DFT code, HSE06 single point (52 atoms, 8 k-points): 2.5 min on 32 vCPUs (Intel Xeon).", "Our DFT code, r²SCAN single point with band energies (52 atoms, 36 k-points, bands at 4 k-points): 33 s on 16 vCPUs (Intel Xeon).", "Our DFT code, r²SCAN DFPT Γ-point phonons, permittivity and Born charges with their ground state (52 atoms, 16 k-points, further k-points of its own for the field's response): 5.0 min on 16 vCPUs (Intel Xeon).", "pydefect, finite-size charge corrections, 21 runs: 2 to 3 s each on 4 vCPUs, summing to 53 s.", "Its runs, timed or not, include those on the perfect crystal, and the semilocal search for the defect's structures."]}}